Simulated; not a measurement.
{"material": "amorphous Zr₄₈Ta₂₅Si₁₆Y₁₁ oxide", "nominal_atomic_percent": {"O": 67.43, "Si": 5.21, "Ta": 8.14, "Y": 3.58, "Zr": 15.64}, "how_its_cells_were_made": "The learned potential PET-MAD-S 1.6 cooled 6 melts of about 101 atoms (starting temperature 3800 to 4500 K) at 83 to 99 K/ps, with its pressure corrected to DFT's, to 45% of their starting temperature, and then to 300 K in a few ps. VASP, in r²SCAN+rVV10 without spin, then relaxed each glass's atoms and volume at 0 K. Springs kept the hot anions from pairing. So fast a quench leaves more disorder than a real glass has, and the composition may really crystallise or unmix.", "cells": 6, "density": {"method": "The volume that VASP's r²SCAN+rVV10 gave after the learned potential's quench.", "known_error": "It was 4% from the measured density (root mean square) in 45 oxide glasses and dense films.", "g_per_cm3": 5.7}, "thermal_conductivity": {"method": "Calculated by the harmonic theory of Allen and Feldman, in r²SCAN+rVV10 without spin, by our plane-wave PAW DFT code. That relaxed each cell's atoms again at its volume, to 0.003 eV/Å, and found its force constants by perturbation theory, at 500 eV and Γ. They were interpolated to 4×4×4 wavevectors, with the long-ranged forces of the Born charges. A mode's diffusivity sums its couplings to the others by the heat flux, and we gave that sum's delta function a Gaussian's standard deviation of 1.1 to 1.2 meV, which is four spacings of the lower half of the modes. The modes have Bose–Einstein statistics, and the structure is frozen at every temperature. Anharmonicity, the long free paths of sound waves, any electrons' heat and a film's interfaces are left out.", "known_error": "It usually reads low, and it failed its check on films. For about 55 bulk oxide glasses at room temperature, it gave a median 0.8 of the measured value, and 0.65 to 1.1 for eight in ten. About a quarter of those were measured as diffusivities, which we multiplied by our own heat capacities. For 19 oxide and nitride films the median was 0.8 too, but that range was 0.5 to 1.6, and it predicted the changes between one laboratory's films no better than assuming none. In–Zn and In–Ga–Zn oxides read 0.45 to 0.75, and no oxide of Hf or Zr could be checked. Other temperatures are nearly unchecked, and the cold values can be much lower still, as Si₃N₄'s was at 100 K.", "numerical_tests": "In tests on three to fourteen oxide cells each, other k-points, a higher cutoff or HSE06 moved the value at 300 K by under 2%. Twice the atoms moved Al₂O₃'s by 2%, and SiO₂'s by −1 ± 8%. VASP's force constants, with our own sum, agreed within 3% in two cells.", "at_300_k_w_per_m_k": 0.823, "its_standard_error_over_the_cells": 0.02, "by_cell_at_300_k_w_per_m_k": {"1": 0.803, "2": 0.749, "3": 0.814, "4": 0.837, "5": 0.871, "6": 0.864}, "thermal_diffusivity_at_300_k_mm2_per_s": 0.354, "by_temperature_w_per_m_k": {"100 K": 0.409, "150 K": 0.568, "200 K": 0.682, "250 K": 0.764, "300 K": 0.823, "400 K": 0.898, "500 K": 0.941, "600 K": 0.968}}, "minimum_thermal_conductivity": {"method": "Cahill and Pohl's formula, for comparison, with the speeds of sound from Voigt's averages of VASP's r²SCAN+rVV10 elastic constants. For those a learned potential proposed how the ions follow a strain.", "known_error": "For about 75 oxides and nitrides, the value at 300 K was a median 1.0 times the measured one, and 0.7 to 1.6 for eight in ten. Such cells' Young's moduli average about a fifth under the measured ones, so the speeds are probably a tenth low.", "longitudinal_and_transverse_speeds_km_per_s": [5.03, 2.68], "at_300_k_w_per_m_k": 0.94, "at_high_temperature_w_per_m_k": 1.0}, "thermodynamics": {"method": "Our harmonic sums over the same r²SCAN+rVV10 modes of our DFT code, at constant volume.", "known_error": "They weren't checked against measurements. They leave out anharmonicity, expansion, the glass transition and the configurational entropy.", "heat_capacity_j_per_g_k": {"100 K": 0.163, "150 K": 0.25, "200 K": 0.318, "250 K": 0.369, "300 K": 0.408, "400 K": 0.459, "500 K": 0.489, "600 K": 0.508}, "vibrational_entropy_at_300_k_j_per_k_and_mole_of_atoms": 18.7, "zero_point_energy_mev_per_atom": 74.1}, "vibrations": {"method": "Our sums over the same harmonic r²SCAN+rVV10 modes and Allen–Feldman diffusivities of our DFT code, with the cells pooled. A participation ratio is 1 where all atoms share a mode's energy equally.", "known_error": "They weren't checked against measurements. In four cells of various glasses, VASP's wavenumbers agreed within about 5 cm⁻¹ (root mean square). So small a cell describes the lowest band poorly, and overstates a localised mode's participation ratio.", "columns": ["per cent of the modes", "their mean diffusivity in mm²/s", "per cent of the conductivity at 300 K", "their mean participation ratio at Γ", "per cent of the infrared intensity at Γ, by the Born charges of every cell"], "by_wavenumber_per_cm": {"0 to 100": [7.8, 0.626, 18.7, 0.24, 0.8], "100 to 200": [17.3, 0.424, 27.2, 0.34, 4.2], "200 to 300": [17.1, 0.338, 19.9, 0.41, 14.0], "300 to 400": [14.5, 0.281, 12.5, 0.38, 19.2], "400 to 500": [12.7, 0.257, 8.7, 0.32, 18.3], "500 to 600": [10.4, 0.261, 6.1, 0.28, 14.0], "600 to 700": [6.6, 0.303, 3.7, 0.24, 9.1], "700 to 800": [4.6, 0.274, 1.9, 0.19, 6.6], "800 to 900": [4.3, 0.152, 0.7, 0.12, 4.9], "900 to 1000": [3.3, 0.119, 0.3, 0.08, 5.3], "1000 to 1100": [1.3, 0.112, 0.1, 0.05, 3.3], "1100 to 1200": [0.1, 0.045, 0.0, 0.02, 0.3]}}, "dielectric_response": {"method": "Perturbation theory in r²SCAN+rVV10 by our DFT code, on a shifted 2×2×2 mesh, with the ions' part from the harmonic modes at Γ. One soft mode can dominate that part in a cell, so these are medians over every cell.", "known_error": "These weren't themselves checked against measurements. In 356 oxide cells both constants were a median 2% above those of a method in VASP, whose static constant erred by about 25% against measured oxides. That one was 1.6 to 1.8 times too high for five of nine films with much La or Zr, and only 0.4 to 0.6 of the four highest measured constants, those of Nb₂O₅, SrTa₂O₆, LaLuO₃ and a bismuth borate.", "electronic_dielectric_constant": 4.14, "static_dielectric_constant": 19.2, "mean_born_charges_e": {"O": -2.4, "Si": 3.67, "Ta": 5.76, "Y": 3.99, "Zr": 5.17}}, "run_times": ["r²SCAN+rVV10 relaxation, perturbation theory with a field and Allen–Feldman sums in our DFT code, 6 runs (98 to 104 atoms): 518 to 681 s each on 16 vCPUs (AMD EPYC)."]}